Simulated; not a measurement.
{"formula": "KNaCrO4", "space_group": "P3m1", "property": "spin–orbit splittings at the band edges", "method": {"name": "r²SCAN with spin–orbit coupling", "program": "dft", "known_error": "In our tests on 11 semiconductors with no atom heavier than tellurium, r²SCAN's split-off energies were typically 5% under the measured ones (in Carrier and Wei, arXiv:cond-mat/0403409), while its gaps are usually too narrow, and its spin splittings have had only one test against measurement (Sakano et al., arXiv:1205.3005)."}, "notes": ["The bands, and so the gap, were made self-consistent with spin–orbit coupling, with no atom moved.", "Coordinates of k are in the reciprocal axes of the conventional cell.", "The remaining notes are on the crystal's structure and ground state.", "In a chromate or an alkali metal's vanadate, the gap in r²SCAN can be too wide, as four were by 15 to 23% in our tests."], "values": {"r²SCAN_gap_without_the_coupling_eV": 3.29, "r²SCAN_gap_with_the_coupling_eV": 3.29, "valence_top_at": "Γ", "conduction_bottom_at": "near k = (0.42, 0, 0.25)", "valence_spin_splitting_meV": 0, "valence_spin_splitting_coefficient_α_eV_Å": "under 0.05", "conduction_spin_splitting_meV": 1}, "structure": {"cell": {"a": 5.757, "c": 7.346}, "sites": [["K", "1a", 0, 0, 0], ["K", "1b", "1/3", "2/3", 0.3458], ["Na", "1a", 0, 0, 0.5003], ["Na", "1c", "2/3", "1/3", 0.6892], ["Cr", "1b", "1/3", "2/3", 0.7789], ["Cr", "1c", "2/3", "1/3", 0.2202], ["O", "1b", "1/3", "2/3", 0.999], ["O", "1c", "2/3", "1/3", -0.0019], ["O", "3d", 0.1788, 0.8212, 0.6997], ["O", "3d", 0.8207, 0.1793, 0.2997]], "relaxed_in": "r²SCAN", "starting_structure": "a calculated one, made by putting other elements into a structure from the Materials Project or the Crystallography Open Database and relaxing it with the learned potential PET-OMat"}, "ground_state": {"method": "r²SCAN", "program": "dft", "energy_above_hull_meV_per_atom": 18, "magnetic_order": "none"}, "notes_on_the_results": {"notes": ["Without the coupling, neither edge is a threefold level that lies clear of the other bands, so no split-off energy is given.", "Spins at the valence edge: the band's two branches lie within 1 meV of each other. Near Γ they have no splitting that is linear in k, or one with a coefficient under 0.05 eV Å.", "Spins at the conduction edge: the band's two branches lie within 1 meV of each other. The edge is a valley away from the k-points at which time reversal makes them meet, so it has no linear coefficient."]}, "run_times": {"this_property": ["r²SCAN+SOC single point with band energies (14 atoms, 48 k-points, with a search for the band edges over many further k-points): 23 s on 16 vCPUs (Intel Xeon)."]}}